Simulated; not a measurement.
{"formula": "K5CuSb2", "space_group": "R-3m", "property": "Seebeck coefficient against doping and temperature", "of": {"carriers": "electrons"}, "method": {"name": "Boltzmann equation at a constant relaxation time, on HSE06's bands with spin–orbit coupling, as our own script fitted them to its levels and r²SCAN's", "program": "The DFT code and BoltzTraP2 26.3.1", "known_error": "In our only tests with gaps over 1 eV in r²SCAN, on three oxides and TiCoSb, whose gaps reach 2.2 eV, it fell short of all 14 measured coefficients, typically by a third. Our checks add no k-points between the lines that a note describes, so a value can occasionally be off by several times what they show, above all where many bands cross near an edge, as in a supercell."}, "notes": ["Each mass is that of one parabolic band with as many electrons and the same conductivity or Seebeck coefficient.", "The values without an axis are for grains of all orientations side by side.", "While one sign of carrier conducts, the coefficient depends on how the relaxation time changes with energy, and not on its length. The second set of values has scattering in proportion to the density of states, which in doped crystals missed measurements by more, nearly always falling short, and sometimes had the wrong sign.", "Doping only moves the Fermi level in the static crystal's bands, which is crude at 10²¹ per cm³. Phonon drag and polarons are left out, and whether the crystal can be so doped or so heated isn't calculated.", "The remaining notes are on the crystal's structure and ground state.", "The gap in r²SCAN+rVV10 is typically 20 to 30% too narrow, by our tests.", "With spin–orbit coupling a gap in r²SCAN+rVV10 is usually too narrow, so it needn't be nearer the real one than the gap without."], "caution": "Some of these results are doubtful; see the notes after them.", "structure": {"cell": {"a": 5.892, "c": 27.878}, "sites": [["K", "3a", 0, 0, 0], ["K", "6c", 0, 0, 0.1364], ["K", "6c", 0, 0, 0.2834], ["Cu", "3b", 0, 0, 0.5], ["Sb", "6c", 0, 0, 0.4114]], "relaxed_in": "r²SCAN+rVV10", "starting_structure": "a calculated one from the Materials Project"}, "values": {"net_doping_per_cm3": [1e+18, 1e+19, 1e+20, 1e+21], "seebeck_coefficient_microvolt_per_K": {"300 K": [-290, -118, -40, null], "600 K": [-384, -198, -98, null], "900 K": [-467, -279, -158, null]}, "seebeck_coefficient_with_scattering_by_density_of_states_microvolt_per_K": {"300 K": [-245, -81, 2, null], "600 K": [-329, -144, -9, null], "900 K": [-386, -194, -38, null]}, "seebeck_coefficient_by_axis_microvolt_per_K": {"a": {"300 K": [-290, -118, -40, null], "600 K": [-385, -199, -97, null], "900 K": [-467, -279, -155, null]}, "c": {"300 K": [-289, -117, -39, null], "600 K": [-382, -197, -101, null], "900 K": [-468, -281, -165, null]}}, "conductivity_over_relaxation_time_1e18_per_ohm_m_s": {"300 K": [0.13, 1.3, 10, null], "600 K": [0.13, 1.2, 9.3, null], "900 K": [0.11, 1.0, 8.1, null]}, "conductivity_over_relaxation_time_by_axis_1e18_per_ohm_m_s": {"a": {"300 K": [0.13, 1.3, 11, null], "600 K": [0.12, 1.2, 9.3, null], "900 K": [0.11, 1.0, 8.0, null]}, "c": {"300 K": [0.14, 1.3, 10, null], "600 K": [0.13, 1.2, 9.2, null], "900 K": [0.11, 1.1, 8.2, null]}}, "undoped_seebeck_coefficient_microvolt_per_K": {"900 K": -695}, "undoped_seebeck_coefficient_with_scattering_by_density_of_states_microvolt_per_K": {"900 K": -751}, "undoped_seebeck_coefficient_by_axis_microvolt_per_K": {"a": {"900 K": -679}, "c": {"900 K": -728}}, "undoped_conductivity_over_relaxation_time_1e18_per_ohm_m_s": {"900 K": 0.0015}, "undoped_conductivity_over_relaxation_time_by_axis_1e18_per_ohm_m_s": {"a": {"900 K": 0.0015}, "c": {"900 K": 0.0015}}, "undoped_carriers_of_each_sign_per_cm3": {"900 K": 1.3e+16}, "fermi_level_above_the_conduction_band_bottom_eV": {"300 K": [-0.02, 0.07, 0.33, null], "600 K": [-0.1, 0.04, 0.28, null], "900 K": [-0.21, -0.02, 0.23, null]}, "conductivity_mass_in_electron_masses": {"300 K": [0.21, 0.22, 0.27, null], "600 K": [0.23, 0.23, 0.3, null], "900 K": [0.26, 0.27, 0.35, null]}, "seebeck_mass_in_electron_masses": {"300 K": [0.2, 0.2, 0.29, null], "600 K": [0.21, 0.22, 0.38, null], "900 K": [0.27, 0.29, 0.47, null]}, "highest_power_factor_over_relaxation_time_1e10_W_per_m_K2_s": {"300 K": 9.9, "600 K": 28, "900 K": 43}, "doping_at_that_power_factor_per_cm3": {"300 K": 6e+20, "600 K": 7e+20, "900 K": 7e+20}, "seebeck_coefficient_at_that_power_factor_microvolt_per_K": {"300 K": -54, "600 K": -87, "900 K": -111}, "with_a_coefficient_of_at_least_100_microvolt_per_K": {"highest_power_factor_over_relaxation_time_1e10_W_per_m_K2_s": {"300 K": 1.8, "600 K": 24}, "doping_at_that_power_factor_per_cm3": {"300 K": 8e+18, "600 K": 4e+20}, "seebeck_coefficient_at_that_power_factor_microvolt_per_K": {"300 K": -132, "600 K": -100}}, "gap_of_these_bands_eV": 1.34}, "ground_state": {"method": "r²SCAN+rVV10", "program": "dft", "energy_above_hull_meV_per_atom": 4, "magnetic_order": "none"}, "notes_on_the_results": {"notes": ["The bands are r²SCAN's, corrected by a fit to HSE06's own levels at 40 k-points. Near the edges the fit misses a point that is left out of it by about 4 meV, on average.", "The bands have a gap of 1.34 eV, against a gap of 1.23 eV in r²SCAN with spin–orbit coupling.", "Within 0.3 eV of their bottom, the conduction bands have minima at Γ (one valley).", "The sums count the calculated bands' states within 1.2 eV of the band edges, with BoltzTraP2's limit on the Fermi function's argument (fd._FD_XMAX) set to 60. For the second set, our script finds the mean squared velocity at each energy in bins of 0.005 meV, on up to eight randomly shifted k-meshes.", "BoltzTraP2 interpolated the bands from 173 k-points that symmetry leaves distinct, and misses further points near the edges by about 1 meV. The crystal's lattice planes lie up to 9.3 Å apart, so each k-point near a band edge was put on a line of 16 across the zone, at right angles to those planes. As a check, the sums were repeated with lines of half as many, and with a Fourier series that is smoother from one line to the next, each time with other random shifts. That changes the given tables of Seebeck coefficients and conductivities by 1% or less, with a coefficient's size taken as at least 86 μV/K and at most 500.", "The undoped values hang on the gap, and the coefficient above all on the assumption that electrons and holes have the same relaxation time. At 900 K they hold only for a perfect crystal, since a real one's defects can outnumber so few carriers. At 300 and 600 K so few carriers cross the gap that they aren't given.", "A null Seebeck coefficient at one doping is where the Fermi level would lie over 0.5 eV beyond the gap, which wasn't calculated.", "The highest power factor is sought among the dopings of 10¹⁷ to 10²¹ per cm³ that give the coefficient the carriers' own sign, and leave the Fermi level within 0.5 eV of the gap. At 300 and 600 K it is still rising at one of those limits. At 300 and 600 K its coefficient is under 100 μV/K in size, so the carriers' own conduction of heat would leave a poor thermoelectric.", "The remaining notes are on the crystal's structure and ground state.", "An estimate puts this formula's other structure higher. It rests on a stored DFT result in the DFT code's r²SCAN, shifted by a fit to the scale of the DFT code's r²SCAN+rVV10. Only the shift depends on a structure that a learned potential relaxed."]}, "run_times": {"this_property": ["r²SCAN single point, 2 runs (8 atoms): 8 s (32 k-points) and 15 s (196 k-points) on 4 vCPUs (AMD EPYC).", "r²SCAN single point with band energies, 2 runs (8 atoms, 32 k-points): 7 s (bands at 6 k-points) and 15 s (bands at 39 k-points) on 4 vCPUs (AMD EPYC).", "r²SCAN+SOC single point with band energies, 3 runs (8 atoms, 32 k-points): from 9 s (bands at 22 k-points) to 19 s (bands at 62 k-points) on 16 vCPUs (AMD EPYC), summing to 40 s.", "r²SCAN+SOC single point with band energies (8 atoms, 32 k-points, bands at 4 k-points): 15 s on 4 vCPUs (AMD EPYC).", "Gaussian-process model of a hybrid's correction to the bands, 3 runs: 1 to 2 s each on 4 vCPUs (Intel Xeon), summing to 4 s.", "HSE06+SOC single point with band energies, 2 runs (8 atoms, 16 k-points, light settings): 2.0 min (bands at 16 k-points) and 2.3 min (bands at 20 k-points) on 16 vCPUs (AMD EPYC).", "r²SCAN+SOC single point with band energies (8 atoms, 32 k-points, bands at 119 k-points): 90 s on 16 vCPUs (Intel Xeon).", "BoltzTraP2, band interpolation and Boltzmann transport, 3 runs (8 atoms, 7 bands): from 9 s (173 irreducible k-points) to 12 s (129 irreducible k-points) on 4 vCPUs (AMD EPYC), summing to 33 s.", "BoltzTraP2, band interpolation and search for valleys (8 atoms, 7 bands, 60 irreducible k-points): 2 s on 4 vCPUs (AMD EPYC).", "Together these used 1.8 vCPU-hours."]}}